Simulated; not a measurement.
{"series": "Capture at the (0/-1) level of Zn on a group-IV site, in several hosts", "what_changes": "the host", "about": "These values are gathered from the members' own records, and the series may have further members that aren't given here. A pair of members is compared in the methods that have both. The methods disagree on it if two put it in opposite orders, each by more than any stated margin, and it's otherwise too close to tell if one is within that margin. Signs are counted likewise. A percentage is null where the mean size is within the margin. Agreement between methods doesn't show that they're right.", "quantities": [{"quantity": "the level above the valence band, in eV", "methods_and_checks": ["DFT, in supercells of 120 to 224 sites, with the screened hybrid HSE06, r²SCAN with 1/ε∞ of exact exchange (DD-r²SCAN), the middle-range hybrid HISS and plain r²SCAN. Each has its own band edges and its own curves, along the line between the two charges' minima. A small v is a vacancy. HSE06's levels passed their lab check, missing 55 measured ones, mostly in Si, Ge and GaN, by 0.13 eV on average (10% of the gap), while HISS's and r²SCAN's failed it. HSE06's differences within a host missed by 0.14 eV, nearly their own mean size, its only three in oxides were about 0.4 eV too shallow, and no gate oxide or silicon nitride was checked."], "members": [{"member": "Zn_Si in SiGe, ordered as zinc blende (the real alloy is random)", "note": "Its own record has further notes.", "HSE06": 0.16, "HISS": 0.16, "r²SCAN": 0.11}, {"member": "Zn_Si in silicon", "note": "Its own record has further notes.", "HSE06": 0.3, "DD-r²SCAN": 0.29, "HISS": 0.43, "r²SCAN": 0.2}, {"member": "Zn_Si in 3C-SiC", "note": "Its own record has further notes.", "HSE06": 0.8, "DD-r²SCAN": 0.95, "HISS": 1.01, "r²SCAN": 0.56}, {"member": "Zn_Si in 4H-SiC", "note": "It lies on the hexagonal site of Si. Its own record has further notes.", "HSE06": 0.72, "DD-r²SCAN": 0.87, "r²SCAN": 0.48}, {"member": "Zn_C in diamond", "note": "Its own record has further notes.", "HSE06": 1.94, "DD-r²SCAN": 2.08, "HISS": 2.2, "r²SCAN": 1.54}]}, {"quantity": "the mean of the two charges' relaxation energies, in eV", "methods_and_checks": ["DFT, in supercells of 120 to 224 sites, with the screened hybrid HSE06, r²SCAN with 1/ε∞ of exact exchange (DD-r²SCAN), the middle-range hybrid HISS and plain r²SCAN. Each has its own band edges and its own curves, along the line between the two charges' minima. A small v is a vacancy. These missed their lab check: 20 in HSE06, mostly in GaN, were too large by 0.17 eV on average (53% of their mean), as an offset and not a factor, though changes within a host were good to 28%."], "members": [{"member": "Zn_Si in SiGe, ordered as zinc blende (the real alloy is random)", "note": "Its own record has further notes. r²SCAN's rests on an extended curve.", "HSE06": 0.05, "DD-r²SCAN": 0.04, "HISS": 0.08, "r²SCAN": 0.02}, {"member": "Zn_Si in silicon", "note": "Its own record has further notes. HSE06's and DD-r²SCAN's rest on an extended curve.", "HSE06": 0.12, "DD-r²SCAN": 0.1, "r²SCAN": 0.04}, {"member": "Zn_Si in 3C-SiC", "note": "Its own record has further notes. r²SCAN's rests on an extended curve.", "HISS": 0.42, "r²SCAN": 0.21}, {"member": "Zn_Si in 4H-SiC", "note": "It lies on the hexagonal site of Si. Its own record has further notes.", "HSE06": 0.3, "DD-r²SCAN": 0.32, "HISS": 0.42, "r²SCAN": 0.2}, {"member": "Zn_C in diamond", "note": "Its own record has further notes.", "HSE06": 0.16, "r²SCAN": 0.12}]}, {"quantity": "the classical barrier to capturing an electron, in eV, where the level is in the gap and the curves give one under 2.5", "methods_and_checks": ["DFT, in supercells of 120 to 224 sites, with the screened hybrid HSE06, r²SCAN with 1/ε∞ of exact exchange (DD-r²SCAN), the middle-range hybrid HISS and plain r²SCAN. Each has its own band edges and its own curves, along the line between the two charges' minima. A small v is a vacancy. These missed their lab check: half of 16 in HSE06 were 0.12 to 2.3 eV where the measured activation energy is under 0.09, so a high one doesn't show that the real capture is slow."], "members": [{"member": "Zn_Si in SiGe, ordered as zinc blende (the real alloy is random)", "note": "Its own record has further notes. HSE06's is over 2.5."}, {"member": "Zn_Si in silicon", "note": "Its own record has further notes. HSE06's, DD-r²SCAN's, HISS's and r²SCAN's rest on an extended curve."}, {"member": "Zn_Si in 3C-SiC", "note": "Its own record has further notes. HSE06's is 0.9 to 1.8, by where the extension begins. DD-r²SCAN's, HISS's and r²SCAN's rest on an extended curve. In HSE06 the range of the electron's barrier includes an extension from a point at which two orbitals seem to mix, which tends to be too high."}, {"member": "Zn_Si in 4H-SiC", "note": "It lies on the hexagonal site of Si. Its own record has further notes. HSE06's is over 2.5."}, {"member": "Zn_C in diamond", "note": "Its own record has further notes. HSE06's is over 2.5."}]}, {"quantity": "the classical barrier to capturing a hole, in eV, where the level is in the gap and the curves give one under 2.5", "methods_and_checks": ["DFT, in supercells of 120 to 224 sites, with the screened hybrid HSE06, r²SCAN with 1/ε∞ of exact exchange (DD-r²SCAN), the middle-range hybrid HISS and plain r²SCAN. Each has its own band edges and its own curves, along the line between the two charges' minima. A small v is a vacancy. These missed their lab check: half of 16 in HSE06 were 0.12 to 2.3 eV where the measured activation energy is under 0.09, so a high one doesn't show that the real capture is slow."], "members": [{"member": "Zn_Si in SiGe, ordered as zinc blende (the real alloy is random)", "note": "Its own record has further notes. HSE06's, DD-r²SCAN's and HISS's rest on an extended curve."}, {"member": "Zn_Si in silicon", "note": "Its own record has further notes. HSE06's, DD-r²SCAN's, HISS's and r²SCAN's rest on an extended curve."}, {"member": "Zn_Si in 3C-SiC", "note": "Its own record has further notes. HSE06's, DD-r²SCAN's, HISS's and r²SCAN's rest on an extended curve."}, {"member": "Zn_Si in 4H-SiC", "note": "It lies on the hexagonal site of Si. Its own record has further notes. HSE06's, DD-r²SCAN's, HISS's and r²SCAN's rest on an extended curve."}, {"member": "Zn_C in diamond", "note": "Its own record has further notes. HSE06's is over 2.5."}]}]}